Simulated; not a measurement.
{"formula": "NiRhPt", "space_group": "Cm", "property": "electric field gradients and quadrupole couplings", "method": {"name": "r²SCAN", "program": "our DFT code", "known_error": "These runs use our DFT code's usual PAW data, as the ground state did."}, "notes": ["The gradients are for atoms at rest. Vzz is the tensor's principal value of largest size. A coupling is the size of eQVzz/h, for the isotope's tabulated quadrupole moment Q (Stone, IAEA, INDC(NDS)-0833, 2021). A site's number counts its element's sites in the structure's order.", "Spin–orbit coupling is left out, which can move the gradients at and beside Pt. In our tests it moved some heavy elements' by next to nothing, and Bi's in Bi₂Se₃ by over half.", "The gradients are those of the magnetic state, whose order, uneven filling of the orbitals or slight distortion can give a site a gradient or an asymmetry that the structure's symmetry forbids. Where it makes a site's atoms differ, the largest is given. An NQR line leaves out the hyperfine field of that order, which would split it.", "The remaining notes are on the crystal's structure and ground state.", "The magnetic orders were compared without spin–orbit coupling, which is strong on Rh, and can change which is lowest.", "r²SCAN can give a metal moments that are too large, or that the real one lacks, and can choose the wrong order."], "caution": "Some of these results are doubtful; see the notes after them.", "values": {"sites": {"Ni1": {"Vzz_1e21_V_per_m2": -1.52, "asymmetry": 0.28, "isotope": "61Ni", "quadrupole_coupling_size_MHz": 5.94, "highest_NQR_line_MHz": 3.01}, "Ni2": {"Vzz_1e21_V_per_m2": 1.77, "asymmetry": 0.2, "isotope": "61Ni", "quadrupole_coupling_size_MHz": 6.95, "highest_NQR_line_MHz": 3.5}, "Rh1": {"Vzz_1e21_V_per_m2": 1.22, "asymmetry": 0.19}, "Rh2": {"Vzz_1e21_V_per_m2": -2.62, "asymmetry": 0.88}, "Pt1": {"Vzz_1e21_V_per_m2": 1.93, "asymmetry": 0.86, "Vzz_axis": "at 46° to its shortest bond (to Ni)"}, "Pt2": {"Vzz_1e21_V_per_m2": -3.23, "asymmetry": 0.74, "Vzz_axis": "at 54° to its shortest bond (to Ni)"}}}, "structure": {"cell": {"a": 8.402, "b": 3.78, "c": 5.331, "beta": 107.64}, "sites": [["Ni", "2a", 0, 0, 0], ["Ni", "2a", 0.3331, 0, 0.6679], ["Rh", "2a", -0.0001, 0, 0.5048], ["Rh", "2a", 0.6691, 0, 0.3416], ["Pt", "2a", 0.3374, 0, 0.1669], ["Pt", "2a", 0.6626, 0, 0.8349]], "relaxed_in": "r²SCAN", "starting_structure": "a calculated one from the Alexandria database"}, "ground_state": {"method": "r²SCAN", "program": "our DFT code", "energy_above_hull_meV_per_atom": 38, "magnetic_order": "ferromagnetic"}, "notes_on_the_results": {"notes": ["By Löwdin's projections in our DFT code, Pt1's d orbitals hold 8.96 electrons, and dxy + dx²−y² − (dxz + dyz)/2 − dz² is −0.05, with z along the axis of Vzz; Pt2's d orbitals hold 8.96 electrons, and dxy + dx²−y² − (dxz + dyz)/2 − dz² is +0.06, with z along the axis of Vzz. These counts move charge from anions to cations, so they compare only between sites with like neighbours, and to about 0.03 electron. A positive imbalance makes Vzz more positive, but uneven p orbitals, which aren't counted, often outweigh it.", "The gradient at Pt1 and Pt2 is what is left of large parts that cancel.", "The gradient at Ni1 and Ni2 is less sure than the known error says. In our repeats of gradients over 0.3 × 10²¹ V/m² that passed our other checks, our DFT code's and VASP's sizes differed by over a quarter at 17 of 48 sites of Ni, against 4% of the sites of most other elements.", "At Ni1, Ni2, Rh1 and Rh2, a coarser mesh of k-points may change the gradient by up to a quarter, or by 0.04 × 10²¹ V/m² where it is small.", "We haven't compared a gradient at Pt1 and Pt2 with measurement, so the known error doesn't cover it.", "Where the asymmetry is near 1, Vzz's sign and axis say little."]}, "run_times": {"this_property": ["Our DFT code, r²SCAN single point with electric field gradients (6 atoms, 4,992 k-points, spin-polarised): 6.1 min on 16 vCPUs (Intel Xeon).", "Our DFT code, r²SCAN single point with electric field gradients on a coarser k-mesh as a check (6 atoms, 2,304 k-points, spin-polarised): 2.8 min on 16 vCPUs (Intel Xeon).", "Our DFT code, r²SCAN single point (6 atoms, 1,200 k-points, spin-polarised): 48 s on 16 vCPUs (AMD EPYC).", "Together these used 2.6 vCPU-hours."]}}